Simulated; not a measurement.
{"material": "NiAl(110) on YSi(111) (CrB structure)", "family": "metal films on silicides and a germanide", "design": {"metal": "NiAl(110)", "substrate": "YSi(111)"}, "interface": "NiAl(110) on YSi(111) (CrB structure)", "metal_structure": "caesium chloride", "model": "A clean film on a clean face, at 0 K. It is strained to a common cell with at least six of its atoms to a layer, and never to a smaller one or a multiple of that, even where the two lattices match, so it usually meets the face at many different sites. The work of adhesion is the work to part them, or twice the metal's surface energy if that is less. The contact angle follows from it by the Young–Dupré equation.", "method": "r²SCAN+rVV10 with PAW at 450 eV, in the DFT code. The learned potential PET-MAD searched for the face's reconstruction and the film's placing, and DFT relaxed the lowest that it found, with the ceramic's lower half held and the film's outer layers rigid. There is no dipole correction. Each material's crystal and surface energy, and an insulator's band edges, were calculated once beforehand, and aren't among this design's timed runs.", "check_against_measurements": {"summary": "No measurement of wetting was found for these crystals, so the values are unchecked. On insulating oxides and halides, the same method's changes were 0.73 J/m² off, against 0.84 for predicting none.", "properties": {}}, "warnings": ["The film is perfectly ordered, and none of its elements is let gather at a face. Its contact angle is only formal."], "work_of_adhesion_J_per_m2": 2.33, "work_to_part_J_per_m2": 2.33, "work_to_part_before_sides_relax_J_per_m2": 2.88, "work_to_part_by_PET_MAD_J_per_m2": 1.9, "given_back_as_sides_relax_J_per_m2": {"film": 0.48, "ceramic": 0.07}, "contact_angle_degrees": 80, "metal_surface_energy_J_per_m2": 2.0, "ceramic_surface_energy_mean_of_both_faces_J_per_m2": 1.32, "first_layer_above_highest_ceramic_atom_angstrom": 2.01, "first_layer_to_nearest_ceramic_atom": {"Al–Si": {"least_angstrom": 2.51, "mean_angstrom": 2.96, "film_atoms": 8, "film_atoms_near_the_least": 4, "near_means_within_angstrom": 0.35}, "Al–Y": {"least_angstrom": 2.77, "mean_angstrom": 3.09, "film_atoms": 8, "film_atoms_near_the_least": 5, "near_means_within_angstrom": 0.35}, "Ni–Si": {"least_angstrom": 2.27, "mean_angstrom": 2.87, "film_atoms": 8, "film_atoms_near_the_least": 4, "near_means_within_angstrom": 0.35}, "Ni–Y": {"least_angstrom": 2.7, "mean_angstrom": 2.99, "film_atoms": 8, "film_atoms_near_the_least": 4, "near_means_within_angstrom": 0.35}}, "in_the_top_angstrom_of_a_cell_of_the_bare_face": "2 Si and 2 Y", "area_angstrom2": 94.0, "film_principal_strains": [0.0396, -0.0208], "angle_as_laid_between_film_shortest_in_plane_bond_and_face_shortest_repeat_degrees": 16.2, "k_mesh": [5, 2, 1], "crystals": ["YSi is indexed in Cmcm, with a = 4.275 Å, b = 10.536 Å, c = 3.833 Å, as DFT relaxed it. It started from the Materials Project's entry mp-9972, which PET-MAD relaxed first.", "NiAl is indexed in Pm-3m, with a = 2.857 Å, as DFT relaxed it. It started from the Crystallography Open Database's entry 9008802, which PET-MAD relaxed first."], "structure_relaxed_by_PET_MAD": {"cell_angstrom": [[5.685, 0.0, 0.0], [-0.863, 16.537, 0.0], [0.0, 0.0, 25.694]], "elements": ["Si", "Si", "Si", "Y", "Y", "Y", "Y", "Y", "Y", "Si", "Si", "Si", "Si", "Si", "Si", "Y", "Y", "Y", "Y", "Y", "Y", "Si", "Si", "Si", "Si", "Si", "Si", "Y", "Y", "Y", "Y", "Y", "Y", "Si", "Si", "Si", "Al", "Al", "Al", "Al", "Al", "Al", "Al", "Al", "Ni", "Ni", "Ni", "Ni", "Ni", "Ni", "Ni", "Ni", "Al", "Al", "Al", "Al", "Al", "Al", "Al", "Al", "Ni", "Ni", "Ni", "Ni", "Ni", "Ni", "Ni", "Ni", "Al", "Al", "Al", "Al", "Al", "Al", "Al", "Al", "Ni", "Ni", "Ni", "Ni", "Ni", "Ni", "Ni", "Ni", "Al", "Al", "Al", "Al", "Al", "Al", "Al", "Al", "Ni", "Ni", "Ni", "Ni", "Ni", "Ni", "Ni", "Ni"], "positions_angstrom": [[1.782, 5.242, 5.5], [3.389, 10.754, 5.5], [-0.688, 16.267, 5.5], [0.31, 2.652, 5.73], [1.918, 8.164, 5.73], [3.525, 13.676, 5.73], [3.026, 0.447, 6.313], [4.634, 5.959, 6.313], [0.556, 11.472, 6.313], [3.114, 3.41, 6.362], [4.721, 8.922, 6.362], [0.644, 14.434, 6.362], [1.672, 2.487, 8.264], [3.279, 7.999, 8.264], [4.886, 13.511, 8.264], [1.842, 5.427, 8.443], [3.45, 10.94, 8.443], [-0.628, 16.452, 8.443], [4.585, 3.283, 9.087], [0.505, 8.788, 9.035], [2.131, 14.322, 9.083], [3.112, 0.724, 9.18], [4.703, 6.23, 9.197], [0.683, 11.76, 9.169], [3.299, 5.319, 11.075], [4.934, 10.843, 10.886], [0.829, 16.33, 11.042], [1.828, 2.722, 11.304], [3.363, 8.246, 11.284], [-0.619, 13.744, 11.274], [4.538, 0.519, 11.65], [0.458, 6.06, 11.701], [2.177, 11.496, 11.694], [4.678, 3.401, 12.058], [0.463, 9.036, 11.938], [2.195, 14.491, 12.016], [4.192, 13.09, 14.136], [4.526, 9.003, 14.143], [4.714, 4.89, 14.179], [4.128, 17.233, 14.383], [6.953, 13.023, 14.11], [7.408, 8.981, 14.118], [7.588, 4.8, 14.111], [6.886, 17.235, 13.917], [5.547, 15.174, 14.119], [5.31, 11.119, 13.101], [6.032, 6.965, 14.245], [6.174, 2.814, 13.916], [2.768, 15.202, 14.104], [2.963, 11.024, 14.291], [3.199, 6.892, 14.091], [3.443, 2.696, 13.973], [4.166, 15.142, 16.163], [4.449, 11.031, 16.126], [4.584, 6.893, 16.162], [4.819, 2.767, 16.129], [7.014, 15.154, 16.11], [7.19, 11.016, 16.149], [7.478, 6.878, 16.152], [7.649, 2.749, 16.055], [5.682, 13.132, 16.212], [5.942, 8.906, 16.178], [6.149, 4.794, 16.182], [5.553, 17.196, 16.219], [2.817, 13.082, 16.127], [3.081, 9.001, 16.181], [3.285, 4.813, 16.145], [2.589, 17.243, 16.161], [4.282, 13.083, 18.174], [4.498, 8.949, 18.174], [4.713, 4.815, 18.174], [4.066, 17.217, 18.174], [7.124, 13.083, 18.174], [7.34, 8.949, 18.174], [7.556, 4.815, 18.174], [6.909, 17.217, 18.174], [5.595, 15.15, 18.174], [5.811, 11.016, 18.174], [6.027, 6.882, 18.174], [6.242, 2.748, 18.174], [2.753, 15.15, 18.174], [2.968, 11.016, 18.174], [3.184, 6.882, 18.174], [3.4, 2.748, 18.174], [4.174, 15.15, 20.194], [4.39, 11.016, 20.194], [4.605, 6.882, 20.194], [4.821, 2.748, 20.194], [7.016, 15.15, 20.194], [7.232, 11.016, 20.194], [7.448, 6.882, 20.194], [7.664, 2.748, 20.194], [5.703, 13.083, 20.194], [5.919, 8.949, 20.194], [6.135, 4.815, 20.194], [5.487, 17.217, 20.194], [2.86, 13.083, 20.194], [3.076, 8.949, 20.194], [3.292, 4.815, 20.194], [2.645, 17.217, 20.194]]}, "structure_relaxed_by_DFT": {"cell_angstrom": [[5.685, 0.0, 0.0], [-0.863, 16.537, 0.0], [0.0, 0.0, 25.694]], "elements": ["Si", "Si", "Si", "Y", "Y", "Y", "Y", "Y", "Y", "Si", "Si", "Si", "Si", "Si", "Si", "Y", "Y", "Y", "Y", "Y", "Y", "Si", "Si", "Si", "Si", "Si", "Si", "Y", "Y", "Y", "Y", "Y", "Y", "Si", "Si", "Si", "Al", "Al", "Al", "Al", "Al", "Al", "Al", "Al", "Ni", "Ni", "Ni", "Ni", "Ni", "Ni", "Ni", "Ni", "Al", "Al", "Al", "Al", "Al", "Al", "Al", "Al", "Ni", "Ni", "Ni", "Ni", "Ni", "Ni", "Ni", "Ni", "Al", "Al", "Al", "Al", "Al", "Al", "Al", "Al", "Ni", "Ni", "Ni", "Ni", "Ni", "Ni", "Ni", "Ni", "Al", "Al", "Al", "Al", "Al", "Al", "Al", "Al", "Ni", "Ni", "Ni", "Ni", "Ni", "Ni", "Ni", "Ni"], "positions_angstrom": [[1.782, 5.242, 5.5], [3.389, 10.754, 5.5], [-0.688, 16.267, 5.5], [0.31, 2.652, 5.73], [1.918, 8.164, 5.73], [3.525, 13.676, 5.73], [3.026, 0.447, 6.313], [4.634, 5.959, 6.313], [0.556, 11.472, 6.313], [3.114, 3.41, 6.362], [4.721, 8.922, 6.362], [0.644, 14.434, 6.362], [1.672, 2.487, 8.264], [3.279, 7.999, 8.264], [4.886, 13.511, 8.264], [1.842, 5.427, 8.443], [3.45, 10.94, 8.443], [-0.628, 16.452, 8.443], [4.577, 3.277, 9.076], [0.501, 8.77, 9.028], [2.124, 14.306, 9.07], [3.127, 0.703, 9.176], [4.717, 6.21, 9.196], [0.686, 11.738, 9.171], [3.305, 5.289, 11.128], [4.948, 10.822, 10.906], [0.848, 16.315, 11.042], [1.821, 2.705, 11.301], [3.371, 8.219, 11.289], [-0.598, 13.719, 11.286], [4.57, 0.526, 11.641], [0.471, 6.054, 11.686], [2.194, 11.502, 11.679], [4.669, 3.411, 12.029], [0.478, 9.034, 11.938], [2.229, 14.508, 11.992], [4.204, 13.096, 14.139], [4.516, 9.02, 14.127], [4.708, 4.9, 14.152], [4.134, 17.246, 14.37], [6.962, 13.053, 14.086], [7.413, 8.994, 14.113], [7.59, 4.805, 14.074], [6.875, 17.24, 13.878], [5.566, 15.185, 14.152], [5.36, 11.12, 13.132], [6.02, 6.997, 14.218], [6.137, 2.856, 13.864], [2.781, 15.196, 14.088], [2.944, 11.046, 14.259], [3.198, 6.898, 14.084], [3.452, 2.681, 13.953], [4.157, 15.154, 16.141], [4.446, 11.046, 16.081], [4.579, 6.898, 16.127], [4.814, 2.775, 16.088], [7.032, 15.16, 16.086], [7.184, 11.029, 16.11], [7.473, 6.882, 16.111], [7.637, 2.752, 16.004], [5.68, 13.161, 16.183], [5.937, 8.907, 16.158], [6.145, 4.804, 16.143], [5.567, 17.168, 16.2], [2.813, 13.092, 16.112], [3.074, 9.005, 16.159], [3.275, 4.829, 16.108], [2.579, 17.261, 16.124], [4.279, 13.085, 18.133], [4.495, 8.951, 18.133], [4.711, 4.817, 18.133], [4.063, 17.219, 18.133], [7.122, 13.085, 18.133], [7.337, 8.951, 18.133], [7.553, 4.817, 18.133], [6.906, 17.219, 18.133], [5.592, 15.152, 18.133], [5.808, 11.018, 18.133], [6.024, 6.884, 18.133], [6.24, 2.75, 18.133], [2.75, 15.152, 18.133], [2.966, 11.018, 18.133], [3.181, 6.884, 18.133], [3.397, 2.75, 18.133], [4.171, 15.152, 20.154], [4.387, 11.018, 20.154], [4.603, 6.884, 20.154], [4.818, 2.75, 20.154], [7.014, 15.152, 20.154], [7.23, 11.018, 20.154], [7.445, 6.884, 20.154], [7.661, 2.75, 20.154], [5.7, 13.085, 20.154], [5.916, 8.951, 20.154], [6.132, 4.817, 20.154], [5.485, 17.219, 20.154], [2.858, 13.085, 20.154], [3.074, 8.951, 20.154], [3.289, 4.817, 20.154], [2.642, 17.219, 20.154]]}, "run_times": ["search of a film's placings with PET-MAD (100 atoms): 51 s on 16 vCPUs (Intel Xeon).", "r²SCAN+rVV10 relaxation of a slab, 5 runs (36 to 100 atoms): 37 to 774 s each on 16 vCPUs (AMD EPYC, Intel Xeon)."]}